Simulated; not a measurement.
{"property": "formation energy and charge levels of a defect in a 2D semiconductor or insulator", "host": "monolayer MoTe₂ (2H)", "formula": "MoTe2", "defect": "an adatom of Pd", "symbol": "Pd_ad", "series": ["Adatoms on monolayer MoTe₂, with what is put in changing", "Monolayers with Pd as an adatom, with the host changing"], "method": "Plane-wave PAW DFT in our DFT code, on a free-standing monolayer that repeats only in its plane, with no symmetry and no vibrations. r²SCAN+rVV10 made 90 rough relaxations in a cell of 36 sites at one k-point, from different sites, remade bonds, random moves and net spins, and from the lowest neutral shapes among 120 relaxations in the learned potential PET-MAD and in another. r²SCAN+rVV10 relaxed the lowest few at each charge in the main cell of 108 sites at Γ, and HSE06, which has no dispersion here, relaxed the lowest few of those, and each charge's shape at the next. r²SCAN+rVV10 also tried HSE06's lowest. rev-vdW-DF2 relaxed only r²SCAN+rVV10's lowest, or failing that HSE06's. Each of these three functionals has its own lattice, which is held. Forces were brought under 0.025 eV/Å. The charges from −2 to +2 were tried. The screened hybrid is a single point on HSE06's structure. It is r²SCAN with a share of exact exchange that follows the sheet's calculated screening, from 5% at short range to 100% at long range. Spin–orbit coupling is only in the values that name it, which are single points with any moment along the normal. Each listed charge's lowest state in the main cell was tested by our DFT code's search for lower electronic states. A charged cell is corrected to a lone defect by our own form of the dielectric-slab correction (after Komsa and others, Phys. Rev. X 4, 031044), with r²SCAN+rVV10's static polarisabilities and the far atoms' potentials.", "lab_check_and_known_error": "This kind missed its lab check for levels, sites and ionisation energies, and passed it for the type of doping. The levels were measured by tunnelling in Mo and W dichalcogenides on substrates, while these sheets are free, and are themselves uncertain by 0.1 to 0.35 eV. With spin–orbit shifts added, HSE06's one-electron levels missed 21 measured depths by 0.30 eV on average (14% of the gap, against a mark of 10%), mostly by being shallower, and ordered 87% of clearly different pairs rightly. Its charge transition levels missed 12 by 0.29 eV (15%), the screened hybrid's by 0.27 (14%), and both ordered only 55% rightly. HSE06 had the measured type of doping in 24 of 26 cases, and the site, shape or spin in 10 of 14, some of them measured on thicker crystals, and two hosts' ionisation energies missed by 3% on average. Before doubtful measurements were set aside those were 25 of 29, 10 of 15 and, for three hosts, 6%. No formation energy was checked against a measurement. In r²SCAN+rVV10, and mostly in Mo and W dichalcogenides, a cell about twice as large moved formation energies and levels by 0.02 eV on average (under 1% of the mean energy or gap), though a shallow carrier's can move by 0.2. In that functional VASP repeated 49 formation energies to 0.02 eV on average (0.7% of their mean size), and 99 levels to under 0.01 eV (0.3% of the gap). In 59 cases from across this kind, a search with three times the starts found an HSE06 state that was over 0.1 eV lower (4% of a typical gap) at 10 of 195 charges, by up to 0.85 eV, though at none in a Mo or W dichalcogenide.", "definitions": "A defect counts as named while its guests stay near their sites and no other atom leaves its own by most of a bond. Other defects of the same atoms, such as swaps, weren't searched in full. Charge transition levels are thermodynamic, between the lowest shapes and spins found at each charge, and include the weakly screened energy of charging a sheet in vacuum. Of the band gaps, only the screened hybrid's and G₀W₀'s have that energy too, so a level just beyond another method's edge (a negative depth) can be inside a free sheet's gap. The screened hybrid's depths can be a few tenths of an eV too large, as its gap is mostly wider than G₀W₀'s and lacks spin–orbit coupling. A substrate or a dielectric would narrow the gap, and make donors and acceptors shallower. A carrier spreads over the cell if its mean weight on the outer half of the atoms is over 60% of that on all. A charge that is only such a carrier isn't counted, and a method that doesn't hold a charge has no value for its levels. A defect that is positive at mid-gap acts as a donor, and one that is negative as an acceptor, while a neutral one may still be a deep trap. There two charges are given where a level lies within 0.1 eV, and a neutral defect's spread carrier counts as given up. The screening length is 2π times the in-plane polarisability. One-electron levels are Kohn–Sham eigenvalues above that method's valence band, aligned by the far atoms with no charge correction. They're among the ten bands on either side of the last filled one, less those that spread over the cell. Without spin or spin–orbit coupling each holds two electrons. HSE06's solid reservoirs have r²SCAN+rVV10's cells, which are scaled to its own minimum unless they hold layers, chains or molecules. In a limit that is rich in one of the host's elements, the monolayer sets the other's, and no further compound is considered. A method in which the monolayer is unstable against its elements has no such limits. Heights count from the bent sheet, and nearest atoms are in Å from the defect's middle, with z along the normal. Moments are Hirshfeld's. A small v is a vacancy.", "notes": ["HSE06 suits metals poorly, so its formation energies that rest on metallic Pd are less sure, though the levels don't rest on that. In HSE06, r²SCAN+rVV10 and rev-vdW-DF2 that metal has a cohesion of about 3.0, 4.4 and 4.0 eV an atom.", "At the charge +2, r²SCAN+rVV10 didn't hold a further hole at the defect.", "At the charge +1, r²SCAN+rVV10 didn't hold a further hole at the defect.", "At the charge -1, r²SCAN+rVV10 didn't hold a further electron at the defect.", "At the charge -2, r²SCAN+rVV10 didn't hold a further electron at the defect."], "host_values": {"lattice_constants_Å": {"HSE06": [3.512], "r²SCAN+rVV10": [3.54], "rev-vdW-DF2": [3.538]}, "bonds_in_HSE06_Å": {"Mo–Te": [2.7]}, "band_gap_eV": {"HSE06": 1.57, "screened hybrid": 1.9, "r²SCAN+rVV10": 1.17, "rev-vdW-DF2": 1.11, "r²SCAN+rVV10 with spin–orbit coupling": 1.04, "G₀W₀ from r²SCAN, on HSE06's structure": 1.67}, "valence_band_from_the_vacuum_eV": {"HSE06": -5.22, "screened hybrid": -5.4, "r²SCAN+rVV10": -5.08, "rev-vdW-DF2": -5.08, "r²SCAN+rVV10 with spin–orbit coupling": -4.95}, "static_screening_length_in_r²SCAN+rVV10_Å": 67.6, "carriers_trapped_by_the_perfect_sheet": {"about": "In the same cells and methods, the sheet with no defect was searched for a pair of holes or of electrons that traps itself, from joined atoms and broken bonds, and in HSE06 for a single carrier, from a few distortions. A positive depth means that they are lower trapped than in the band, and a negative one that the state is metastable. No barrier to trapping was calculated, and none of this was checked against a measurement.", "states": [{"carriers": "an electron", "structure_in_HSE06": "No bond is made or broken. The largest moment is 0.78 μB, on Mo.", "transition": "(0/-1)", "below_the_conduction_band_eV": {"HSE06": -0.06, "screened hybrid": 0.02}}, {"carriers": "two electrons", "structure_in_HSE06": "No bond is made or broken. The largest moment is 0.80 μB, on Mo.", "transition": "(0/-2)", "below_the_conduction_band_eV": {"HSE06": -0.33, "screened hybrid": -0.24}}]}, "formation_energy_eV_per_formula_unit": {"HSE06": -1.0, "r²SCAN+rVV10": -0.66, "rev-vdW-DF2": -0.53}}, "formation_energy_when_neutral_eV": {"from fcc Pd": {"HSE06": 1.01, "r²SCAN+rVV10": 1.54, "rev-vdW-DF2": 1.49}}, "energy_released_as_the_free_neutral_atom_joins_the_sheet_eV": {"HSE06": 1.94, "r²SCAN+rVV10": 2.88, "rev-vdW-DF2": 2.53}, "charge_with_the_Fermi_level_at_mid_gap": {"HSE06": "0", "screened hybrid": "0", "r²SCAN+rVV10": "0", "rev-vdW-DF2": "0"}, "charges_stable_within_the_gap": {"HSE06": [0], "screened hybrid": [0]}, "charge_transition_levels": [], "agreement_of_the_methods": "HSE06, r²SCAN+rVV10 and rev-vdW-DF2 agree on the sign of the formation energy from the elements, and span 0.53 eV, or 34% of the largest. HSE06, screened hybrid, r²SCAN+rVV10 and rev-vdW-DF2 agree on its charge at mid-gap.", "states": [{"charge": 0, "method": "HSE06", "net_spin_μB": 0, "structure": "One Pd lies 1.34 Å beyond the sheet's outer plane of atoms, in line with a site of Mo along the normal, with 3 Te at 2.56 Å and 1 Mo at 3.02 Å.", "Bader_charges_e": ["Pd -0.21"], "one_electron_levels_in_the_gap_eV": {"HSE06": [], "r²SCAN+rVV10 with spin–orbit coupling": []}, "nearest_atoms": ["Pd 0.00 0.00 3.20", "Te 1.90 -1.09 1.88", "Te -1.90 -1.10 1.88", "Te 0.00 2.19 1.88", "Mo 0.00 0.00 0.18"]}], "lowest_neutral_shapes_of_the_search": [{"method": "r²SCAN+rVV10, roughly, in the small cell", "above_the_lowest_eV": 0.0, "net_spin_μB": 0, "structure": "One Pd lies 1.28 Å beyond the sheet's outer plane of atoms, in line with a site of Mo along the normal, with 3 Te at 2.54 Å and 1 Mo at 2.97 Å."}, {"method": "r²SCAN+rVV10, roughly, in the small cell", "above_the_lowest_eV": 0.34, "net_spin_μB": 0, "structure": "One Pd lies 1.67 Å beyond the sheet's outer plane of atoms, in a hollow, with 3 Te at 2.63 Å."}], "run_times": ["r²SCAN+rVV10 single point in our DFT code (36 atoms): 14 s on 4 vCPUs (AMD EPYC).", "r²SCAN+rVV10 rough relaxations of the search, up to eight in turn, in our DFT code, 16 runs (37 atoms): 47 to 2,246 s each on 4 vCPUs (AMD EPYC, Intel Xeon).", "relaxations with a learned potential, and not DFT (37 atoms): 9 s on one shared H100.", "relaxations with the learned potential PET-MAD, and not DFT (37 atoms): 45 s on 16 vCPUs (Intel Xeon).", "r²SCAN+rVV10 single point in our DFT code, 3 runs (108 to 109 atoms): 43 to 87 s each on 16 vCPUs (AMD EPYC).", "r²SCAN+rVV10 relaxation in our DFT code, 12 runs (109 atoms): 95 to 567 s each on 16 vCPUs (AMD EPYC, Intel Xeon).", "HSE06 single point in our DFT code (108 atoms): 14 s on one H100.", "HSE06 relaxation in our DFT code (109 atoms): 17 s on one H200.", "HSE06 search for a lower electronic state in our DFT code (109 atoms): 71 s on one H200.", "r²SCAN+rVV10 search for a lower electronic state in our DFT code (109 atoms): 655 s on 16 vCPUs (AMD EPYC).", "screened hybrid single point in our DFT code (108 atoms): 31 s on one H200.", "screened hybrid single point with a search for a lower electronic state in our DFT code (109 atoms): 48 s on one H200.", "rev-vdW-DF2 single point in our DFT code (108 atoms): 26 s on 16 vCPUs (AMD EPYC).", "rev-vdW-DF2 relaxation with a search for a lower electronic state in our DFT code (109 atoms): 125 s on 16 vCPUs (AMD EPYC).", "r²SCAN+rVV10 spin–orbit single point in our DFT code (108 atoms): 15 s on one H200.", "r²SCAN+rVV10 spin–orbit single point with a search for a lower electronic state in our DFT code (109 atoms): 29 s on one H200."]}